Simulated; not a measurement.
{"formula": "KNbO3", "space_group": "P4mm", "property": "second-order optical susceptibility", "method": {"name": "r²SCAN perturbation theory to third order, for the electrons at low frequency with the ions held", "program": "The DFT code, with our own scripts for the figures over directions", "known_error": "In our tests on 17 crystals with gaps over 1.5 eV in r²SCAN, a main entry was typically 15% from the one measured with infrared light and at worst 3 times it, in NaNO₂, and small entries were far rougher."}, "notes": ["The response has local fields but no excitons, and keeps r²SCAN's own gap, which is about 2.0 eV on its k-mesh, though a mesh can miss the band edges.", "d is half of χ⁽²⁾, in Voigt's notation with x, y and z along a, b and c. Symmetry, and Kleinman's at low frequency, gives the entries that aren't listed, and all change sign in the inverted crystal.", "A powder's d is Kurtz and Perry's root mean square over orientations, which ignores phase matching. The largest d is a size, without its sign.", "Miller's ratio is the powder's d over the cube of the mean linear susceptibility.", "The remaining notes are on the crystal's structure and ground state.", "The gap in r²SCAN is typically 20 to 30% too narrow, by our tests."], "caution": "Some of these results are doubtful; see the notes after them.", "structure": {"cell": {"a": 3.975, "c": 4.107}, "sites": [["K", "1a", 0, 0, 0], ["Nb", "1b", 0.5, 0.5, 0.4829], ["O", "1b", 0.5, 0.5, 0.0337], ["O", "2c", 0.5, 0, 0.5269]], "relaxed_in": "r²SCAN", "starting_structure": "a calculated one from the Materials Project"}, "values": {"powder_d_pm_per_V": 11.7, "largest_d_with_pump_and_harmonic_polarised_alike_pm_per_V": 15.6, "light_polarised_for_that_d": "along c", "d_pm_per_V": {"d33": 15.6, "d31": 8.04}, "refractive_indices_for_light_polarised": {"across c": 2.324, "along c": 2.103}, "miller_ratio_pm_per_V": 0.173}, "measured": ["Measured on KNbO3 (perovskite, Amm2): refractive index 2.33 (single crystal, at 514 nm, in the basal plane, 298 K).", "Measured on KNbO3 (Amm2): refractive index 2.17 (single crystal, at 633 nm, along c).", "Measured on KNbO3 (Amm2): refractive index 2.17 (single crystal, along c, n3)."], "ground_state": {"method": "r²SCAN", "program": "dft", "energy_above_hull_meV_per_atom": 0, "magnetic_order": "none"}, "notes_on_the_results": {"notes": ["A vibration at Γ is imaginary, at 124i cm⁻¹, so in r²SCAN the crystal would distort, unless zero-point motion or heat holds it. The values are for the structure as it stands."]}, "run_times": {"this_property": ["r²SCAN DFPT Raman tensors and χ⁽²⁾ with their ground state (5 atoms, 6×6×6 k-mesh, 9×9×9 k-mesh for the density and further k-points of its own for the field's response): 49 s on 16 vCPUs (Intel Xeon)."]}}